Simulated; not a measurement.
{"material": "amorphous SiO₂/largely crystalline HfO₂ with an oxide layer of 75% Zr and 25% Pr", "family": "dipole layers between amorphous silica and largely crystalline hafnia", "design": {"dopant": "Pr", "codopant": "Zr", "share": 75}, "added_cations_1e14_per_cm2": {"Pr": 1.81, "Zr": 5.44}, "method": "Learned potentials made this structure. NEP89 quenched the two films, and PET-MAD relaxed them, and then, with every mass set to 25 u, melted the middle of the stack at 5000 K, held it at 3200 K for 4.5 ps, cooled it to 1400 K in 9 ps and then to 100 K, and relaxed it. r²SCAN in our DFT code at 500 eV (PAW, Γ point, dipole correction) then relaxed it for up to 12 steps, towards 0.12 eV/Å. Atoms tagged 0 stayed where the potentials put them, and those tagged 2 moved as one body. The undoped stacks' and crystalline oxides' values were calculated beforehand in our DFT code, with the same PAW files. A threshold shift is the vacuum step of a blank, which is the same stack with a layer of HfO₂, less this stack's. The learned potential is poor for open 4f shells, so it melted La in place of Pr, and only the DFT relaxation tells the two apart. There Pr is trivalent, with its 4f electrons held in the core, so their levels are left out of the gap.", "check_against_measurements": "This method missed its check: for six elements, differences between mean shifts were 0.32 V off, where 0.25 was allowed and predicting no change gives 0.44. That supports a large change's direction, and not its size. The other quantities are unchecked. No measured shift was compared for Pr. No measured shift was compared for Zr.", "limits": "There is no silicon channel, gate metal or fixed charge, and the layer was put at the interface by hand. The potentials have no explicit long-range electrostatics. PET-MAD's energies favour large dipoles more than r²SCAN's do, so it probably exaggerates differences between layers. The slab's free faces can set its gap. The melt's height is fixed by an assumed volume for each oxide, which the added thickness mostly repeats.", "note": "This is one small glass. Its step scatters from glass to glass by 0.6 to 1.2 V, depending on the layer, so only the mean of many is a prediction. A state's shares are as our DFT code divides it among the atoms, and another division would give other shares.", "caution": "Some of these results are doubtful; see the notes after them.", "zero_of_the_shifts": "The blank only adds HfO₂ to HfO₂, which should shift nothing, yet its vacuum step lies 0.26 ± 0.05 V from that of the stack with no layer, for an unknown cause. So the zero of these shifts is unsure by about that much, and those from the blank were mostly more negative than the measured ones.", "threshold_shift_of_all_cells_V": {"mean": -0.261, "standard_error": 0.068, "cells": 128, "mean_from_the_stack_with_no_layer": 0.004}, "r2SCAN": {"vacuum_step_hafnia_less_silica_eV": -1.92, "slab_gap_eV": 3.948, "highest_filled_state_shares": {"Si": 0.03, "O": 0.94, "Hf": 0.0, "Pr": 0.01, "Zr": 0.01}, "lowest_empty_state_shares": {"Si": 0.0, "O": 0.42, "Hf": 0.58, "Pr": 0.0, "Zr": 0.0}, "threshold_shift_V": 0.501, "largest_force_left_eV_per_angstrom": 0.087, "dopants": {"Pr": {"effective_coordination_number": 6.34, "oxygen_bond_angstrom": 2.499, "share_of_its_oxygens_on_Si": 0.5, "share_of_its_oxygens_on_Hf": 0.5}, "Zr": {"effective_coordination_number": 5.34, "oxygen_bond_angstrom": 2.07, "share_of_its_oxygens_on_Si": 0.37, "share_of_its_oxygens_on_Hf": 0.67}}, "Si_O_Si_bridges": 40, "oxygens_on_one_Si": 16, "O_O_bonds": 0}, "structure_from_the_learned_potentials": {"cell_angstrom": [10.5, 10.5, 29.0], "elements": "Si O O Si Si Si Si O O Si Si O Si O O O O O O Si O O Si O O O O Si O Si O Si O O O O O O Si O O O Si O Si O Si Si O Si O Si Si O O Si O O O O O O O Si O Si O O O O O O O O O Hf Hf Hf O O O Hf O Hf O Hf O Hf Hf Hf O O O Hf O O Hf Hf O O Hf Hf O O O Hf O O Hf O O Hf O O O O O Hf Hf O O Hf O O Hf O O Hf Hf O O O O O O O O O O O Hf O O O Pr O O Zr O O O Pr O O O O O Zr Zr O Zr O O O Zr O Zr", "tags": "00011000001101010111011001100101111101110100111110001101111001001010101012121222221222212211211211212121112211121121212211221222211121121121112211111111111111111111111", "positions_angstrom": [[0.76, 0.581, 5.762], [4.452, 4.374, 7.927], [8.65, 3.185, 6.651], [6.379, 5.756, 12.772], [9.769, 4.697, 10.434], [4.683, 7.5, 6.461], [5.706, 1.906, 5.854], [0.191, 9.733, 6.468], [2.17, 0.05, 5.109], [8.631, 1.666, 6.062], [7.906, 7.131, 10.544], [2.105, 0.029, 13.643], [9.533, 9.768, 7.611], [9.133, 7.146, 17.867], [4.379, 6.017, 5.848], [6.21, 1.95, 11.124], [1.183, 1.844, 6.687], [8.477, 0.511, 11.258], [9.058, 3.704, 11.496], [6.984, 0.715, 11.906], [5.341, 3.475, 5.589], [5.42, 10.141, 9.371], [8.152, 6.466, 15.039], [3.704, 10.429, 7.364], [3.813, 7.754, 7.817], [3.303, 10.189, 11.144], [9.187, 6.194, 10.606], [9.352, 4.511, 7.254], [2.787, 3.875, 5.951], [2.411, 8.987, 14.083], [4.206, 8.718, 5.47], [6.344, 5.063, 19.281], [10.01, 10.032, 9.128], [6.754, 6.794, 11.599], [7.77, 1.554, 19.428], [5.886, 4.356, 12.135], [7.197, 1.58, 5.311], [8.538, 8.586, 10.79], [3.596, 3.414, 9.013], [5.084, 6.326, 13.556], [8.646, 0.603, 7.304], [3.895, 1.808, 9.177], [1.56, 3.396, 6.898], [2.054, 3.38, 8.443], [3.35, 7.463, 9.356], [0.738, 4.786, 11.193], [1.949, 9.227, 11.222], [5.112, 3.021, 11.658], [2.028, 8.369, 9.834], [7.62, 7.162, 7.61], [9.89, 1.242, 5.068], [4.726, 0.668, 8.394], [4.788, 9.566, 10.763], [4.5, 8.004, 10.447], [8.622, 8.436, 7.607], [9.487, 9.879, 10.649], [7.151, 6.944, 9.124], [1.265, 2.029, 15.728], [1.148, 8.765, 15.101], [9.582, 4.357, 8.85], [0.354, 4.46, 6.619], [0.437, 9.824, 11.431], [4.675, 0.869, 5.134], [4.265, 4.461, 6.303], [5.955, 9.914, 11.815], [3.661, 10.243, 5.739], [3.051, 5.974, 9.783], [8.454, 5.859, 7.025], [2.219, 8.243, 12.543], [5.608, 1.663, 7.471], [7.082, 0.982, 13.494], [6.298, 7.531, 6.723], [10.282, 5.27, 20.237], [6.509, 1.542, 23.93], [5.142, 8.128, 17.242], [5.071, 1.541, 22.404], [7.138, 10.258, 20.229], [10.327, 5.036, 22.4], [6.184, 10.29, 22.117], [8.954, 5.035, 23.868], [3.658, 6.796, 21.924], [10.321, 1.54, 22.401], [8.83, 9.496, 16.842], [5.069, 8.542, 22.409], [3.656, 10.294, 21.921], [7.657, 10.289, 23.502], [8.916, 3.281, 21.916], [1.632, 6.844, 19.856], [7.659, 6.789, 23.502], [7.66, 3.286, 23.5], [0.032, 8.12, 20.161], [7.721, 4.839, 20.182], [3.698, 8.546, 23.881], [10.267, 8.893, 18.186], [6.83, 6.535, 18.719], [8.91, 6.791, 21.917], [4.456, 9.114, 18.794], [1.836, 2.886, 20.105], [1.257, 8.541, 23.929], [2.414, 4.974, 19.626], [2.407, 6.791, 23.506], [8.866, 3.132, 19.757], [6.192, 3.289, 22.108], [10.477, 2.023, 20.274], [6.437, 10.071, 18.324], [3.18, 4.614, 17.792], [0.943, 3.288, 22.109], [6.515, 5.037, 23.929], [0.164, 3.59, 16.428], [3.706, 1.649, 15.432], [0.345, 1.9, 13.314], [2.408, 3.288, 23.503], [3.895, 8.924, 14.714], [5.624, 8.766, 20.354], [0.936, 6.79, 22.116], [6.22, 3.57, 14.884], [0.934, 10.292, 22.115], [8.74, 6.637, 19.78], [2.404, 10.292, 23.506], [8.95, 8.541, 23.872], [4.12, 0.278, 17.752], [2.418, 1.971, 13.896], [3.7, 1.541, 23.878], [3.665, 3.287, 21.92], [5.609, 1.67, 18.36], [6.184, 6.792, 22.118], [1.263, 5.038, 23.929], [10.321, 8.541, 22.401], [5.076, 5.038, 22.405], [1.144, 7.428, 17.799], [2.104, 3.853, 13.208], [8.236, 5.297, 16.142], [8.906, 10.291, 21.915], [1.434, 3.043, 18.103], [6.924, 7.455, 15.563], [6.51, 8.54, 23.932], [5.411, 1.203, 20.272], [0.843, 10.44, 17.424], [1.257, 1.544, 23.93], [5.035, 5.012, 20.148], [7.276, 8.292, 17.494], [9.268, 3.629, 17.898], [3.703, 5.04, 23.874], [8.95, 1.536, 23.874], [10.07, 0.282, 15.106], [9.518, 7.285, 14.886], [4.006, 3.706, 10.615], [2.399, 1.267, 17.45], [4.391, 5.659, 16.728], [6.466, 3.767, 18.242], [4.352, 2.278, 12.914], [2.88, 5.713, 12.073], [0.048, 4.816, 14.745], [8.277, 8.759, 19.488], [7.721, 5.704, 13.663], [1.573, 5.085, 16.718], [2.512, 1.233, 19.56], [5.606, 1.766, 14.718], [0.865, 6.731, 15.653], [9.12, 2.484, 15.568], [7.545, 3.476, 16.399], [2.602, 6.675, 14.674], [6.531, 1.586, 16.524], [2.915, 8.217, 19.589], [4.617, 7.135, 15.393], [3.996, 2.834, 17.91], [10.498, 3.769, 12.962]]}, "structure_after_r2SCAN": {"cell_angstrom": [10.5, 10.5, 29.0], "elements": "Si O O Si Si Si Si O O Si Si O Si O O O O O O Si O O Si O O O O Si O Si O Si O O O O O O Si O O O Si O Si O Si Si O Si O Si Si O O Si O O O O O O O Si O Si O O O O O O O O O Hf Hf Hf O O O Hf O Hf O Hf O Hf Hf Hf O O O Hf O O Hf Hf O O Hf Hf O O O Hf O O Hf O O Hf O O O O O Hf Hf O O Hf O O Hf O O Hf Hf O O O O O O O O O O O Hf O O O Pr O O Zr O O O Pr O O O O O Zr Zr O Zr O O O Zr O Zr", "tags": "00011000001101010111011001100101111101110100111110001101111001001010101012121222221222212211211211212121112211121121212211221222211121121121112211111111111111111111111", "positions_angstrom": [[0.76, 0.581, 5.762], [4.452, 4.374, 7.927], [8.65, 3.185, 6.651], [6.494, 5.586, 12.692], [9.809, 4.652, 10.426], [4.683, 7.5, 6.461], [5.706, 1.906, 5.854], [0.191, 9.733, 6.468], [2.17, 0.05, 5.109], [8.631, 1.666, 6.062], [7.944, 7.082, 10.544], [2.135, -0.074, 13.607], [9.533, 9.768, 7.611], [8.956, 7.085, 17.81], [4.379, 6.017, 5.848], [6.224, 1.798, 11.004], [1.183, 1.844, 6.687], [8.527, 0.45, 11.215], [9.136, 3.6, 11.453], [7.018, 0.605, 11.824], [5.341, 3.475, 5.589], [5.412, 10.093, 9.327], [8.251, 6.255, 14.99], [3.704, 10.429, 7.364], [3.813, 7.754, 7.817], [3.348, 10.099, 11.132], [9.201, 6.122, 10.653], [9.352, 4.511, 7.254], [2.787, 3.875, 5.951], [2.479, 8.887, 13.989], [4.206, 8.718, 5.47], [6.168, 4.962, 19.008], [10.055, 10.018, 9.109], [6.809, 6.748, 11.622], [7.605, 1.386, 19.314], [6.155, 4.177, 11.991], [7.197, 1.58, 5.311], [8.607, 8.526, 10.763], [3.599, 3.427, 9.013], [5.126, 6.026, 13.444], [8.646, 0.603, 7.304], [3.896, 1.81, 9.182], [1.56, 3.396, 6.898], [2.054, 3.38, 8.443], [3.352, 7.394, 9.331], [0.78, 4.746, 11.169], [1.983, 9.151, 11.179], [5.211, 2.938, 11.569], [2.043, 8.318, 9.787], [7.62, 7.162, 7.61], [9.89, 1.242, 5.068], [4.726, 0.668, 8.394], [4.822, 9.47, 10.714], [4.519, 7.909, 10.413], [8.622, 8.436, 7.607], [9.543, 9.823, 10.622], [7.18, 6.916, 9.129], [1.345, 2.016, 15.667], [1.266, 8.604, 15.038], [9.582, 4.357, 8.85], [0.354, 4.46, 6.619], [0.481, 9.757, 11.413], [4.675, 0.869, 5.134], [4.265, 4.461, 6.303], [6.027, 9.78, 11.738], [3.661, 10.243, 5.739], [3.033, 5.905, 9.735], [8.454, 5.859, 7.025], [2.238, 8.127, 12.476], [5.608, 1.663, 7.471], [7.109, 0.884, 13.408], [6.298, 7.531, 6.723], [9.978, 5.184, 20.146], [6.25, 1.454, 23.836], [5.089, 8.012, 17.004], [4.812, 1.453, 22.311], [6.928, 10.144, 20.153], [10.067, 4.949, 22.306], [5.924, 10.202, 22.024], [8.694, 4.948, 23.775], [3.398, 6.709, 21.831], [10.062, 1.453, 22.308], [8.723, 9.419, 16.688], [4.809, 8.455, 22.316], [3.396, 10.206, 21.828], [7.397, 10.202, 23.408], [8.656, 3.193, 21.823], [1.365, 6.697, 19.666], [7.4, 6.701, 23.409], [7.4, 3.198, 23.406], [-0.131, 8.078, 20.084], [7.377, 4.782, 20.127], [3.438, 8.458, 23.788], [10.087, 8.849, 18.106], [6.667, 6.44, 18.529], [8.65, 6.703, 21.824], [4.346, 8.859, 18.603], [1.542, 2.798, 20.032], [0.998, 8.454, 23.836], [2.108, 4.833, 19.654], [2.147, 6.703, 23.413], [8.563, 3.051, 19.655], [5.933, 3.202, 22.015], [10.191, 1.939, 20.198], [6.266, 9.924, 18.226], [3.269, 4.527, 17.925], [0.683, 3.201, 22.016], [6.255, 4.949, 23.836], [0.177, 3.553, 16.407], [3.781, 1.459, 15.315], [0.409, 1.778, 13.265], [2.149, 3.201, 23.41], [3.978, 8.689, 14.524], [5.406, 8.662, 20.268], [0.676, 6.703, 22.022], [6.296, 3.467, 14.834], [0.674, 10.204, 22.022], [8.481, 6.566, 19.692], [2.145, 10.204, 23.412], [8.69, 8.453, 23.779], [3.935, 0.093, 17.748], [2.488, 1.878, 13.833], [3.44, 1.454, 23.785], [3.405, 3.2, 21.827], [5.49, 1.478, 18.226], [5.925, 6.704, 22.025], [1.003, 4.95, 23.836], [10.061, 8.454, 22.308], [4.816, 4.95, 22.312], [0.922, 7.408, 17.695], [2.156, 3.716, 13.096], [8.45, 5.061, 16.065], [8.646, 10.204, 21.822], [1.327, 2.943, 18.048], [6.965, 7.172, 15.491], [6.25, 8.452, 23.839], [5.263, 1.161, 20.179], [0.714, 10.366, 17.302], [0.998, 1.456, 23.837], [4.684, 4.897, 19.577], [7.194, 8.21, 17.302], [9.229, 3.45, 17.878], [3.444, 4.952, 23.781], [8.69, 1.448, 23.781], [10.207, 0.194, 15.036], [9.576, 7.145, 14.859], [4.092, 3.712, 10.602], [2.289, 1.183, 17.434], [4.39, 5.476, 16.683], [6.478, 3.59, 18.134], [4.435, 2.234, 12.835], [2.914, 5.626, 12.042], [0.194, 4.706, 14.68], [8.088, 8.675, 19.407], [7.829, 5.517, 13.6], [1.573, 5.066, 16.838], [2.322, 1.169, 19.526], [5.641, 1.666, 14.612], [0.933, 6.589, 15.58], [9.201, 2.322, 15.527], [7.604, 3.262, 16.32], [2.668, 6.41, 14.59], [6.524, 1.434, 16.441], [2.894, 7.779, 19.334], [4.619, 6.876, 15.252], [3.916, 2.687, 17.761], [10.567, 3.652, 12.904]]}, "notes_on_the_results": {"known_limit": "Where our DFT code holds a lanthanide's 4f shell in the core, it uses pslibrary's PAW files with an added f projector. That projector was set by agreement with VASP, so a repeat in VASP isn't wholly independent. "}, "run_times": ["melt and quench of 2 cells with the learned potential PET-MAD, 64 runs (167 atoms): 2,138 to 7,939 s each on 4 vCPUs (AMD EPYC, Intel Xeon).", "r²SCAN relaxation in our DFT code, 128 runs (167 atoms): 136 to 1,283 s each on 16 vCPUs (AMD EPYC, Intel Xeon).", "HSE06 single point in our DFT code, 4 runs (167 atoms): 531 to 1,352 s each on 16 vCPUs (AMD EPYC, Intel Xeon)."]}